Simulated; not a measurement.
{"formula": "Rb3AcBi2Se6", "space_group": "C2/m", "property": "refractive index and optical absorption", "method": {"name": "r²SCAN+rVV10 by independent particles, moved to HSE06's gap, without excitons, local fields, phonons or spin–orbit coupling", "program": "dft", "known_error": "In our tests on 54 crystals with direct gaps over 1.2 eV, it missed the refractive index measured below the gap by 3% on average, while Abbe numbers were about a quarter too high, and absorption near the edge was often only half the measured."}, "notes": ["If p, d or f levels of Bi form a band edge, spin–orbit coupling mixes them, which can brighten a weak or forbidden transition, though not one that parity forbids.", "The onsets share the error of HSE06's gap. In our tests on 56 compounds of Tl, Pb or Bi, HSE06 without spin–orbit coupling missed the measured gap by 0.5 eV on average, and was usually too wide.", "Coordinates of k are in the reciprocal axes of the conventional cell.", "The remaining notes are on the crystal's structure and ground state.", "Without spin–orbit coupling, the gap in r²SCAN+rVV10 of a compound of Pb, Bi or Po can be far wider than the real one, as it is in PbTe and Bi₂Te₃.", "With spin–orbit coupling a gap in r²SCAN+rVV10 is usually too narrow, so it needn't be nearer the real one than the gap without."], "caution": "Some of these results are doubtful; see the notes after them.", "structure": {"cell": {"a": 7.586, "b": 13.143, "c": 8.344, "beta": 107.69}, "sites": [["Rb", "2a", 0, 0, 0], ["Rb", "4g", 0, 0.3352, 0], ["Bi", "4h", 0, 0.1669, 0.5], ["Ac", "2d", 0, 0.5, 0.5], ["Se", "4i", 0.2229, 0, 0.7071], ["Se", "8j", 0.2425, 0.3267, 0.7076]], "relaxed_in": "r²SCAN+rVV10", "starting_structure": "a calculated one from the Alexandria database"}, "values": {"refractive_index_at_long_wavelengths": 2.64, "electronic_permittivity": 6.96, "refractive_index_at_589_nm": 2.95, "refractive_index_at_589_nm_by_polarisation": {"perpendicular to the ab plane": 2.74, "along b": 3.04, "along a": 3.04}, "birefringence_at_long_wavelengths": 0.196, "birefringence_at_589_nm": 0.303, "abbe_number": null, "onset_of_direct_absorption_at_1_per_μm_eV": 3.0, "onset_above_band_gap_eV": 0.27, "onset_of_direct_absorption_at_10_per_μm_eV": 3.07, "direct_absorption_at_589_nm_per_μm": 0, "efficiency_of_an_ideal_solar_cell_0.5_μm_thick_by_direct_absorption_percent": 4.5}, "ground_state": {"method": "r²SCAN+rVV10", "program": "dft", "energy_above_hull_meV_per_atom": 3, "magnetic_order": "none"}, "notes_on_the_results": {"notes": ["Every transition is moved up by 0.30 eV, which makes the least direct gap 2.74 eV, as in HSE06. That is also its band gap, to within 0.02 eV.", "The transition across r²SCAN+rVV10's least direct gap, at the zone-boundary point k = (0, 0, 0.5), is forbidden or nearly so: its Kane energy 2|p|²/m is under 0.01 eV. The first transition at that point whose mean Kane energy is 1 eV or more lies 0.56 eV higher.", "The polarisations' onsets lie close together: their spread, from where one reaches 1 per μm to where all do, is 0.01 eV.", "Up to 10 eV, the mean ε₂, smoothed by 0.1 eV, has peaks of 17 at 3.7 eV, 17 at 4.2 eV, 13 at 4.7 eV and 5.9 at 7.4 eV.", "The mean index rises by 0.3150 from 656 to 486 nm, for an Abbe number of 6.2, which doesn't count, since the crystal absorbs at or near those wavelengths.", "Sunlight (AM1.5G) offers 3.7 mA/cm² above the band gap of 2.73 eV, of which a film 500 nm thick on a mirror, with no reflection at its front, absorbs 2.0. With only the radiative loss of a perfect absorber with that gap, a film's efficiency would be 4.5%.", "Spin–orbit coupling, which is left out, narrows the least direct gap by 0.63 eV, and may move the onsets by as much. The absorption at 589 nm could then be much stronger. A solar cell's efficiency could be far from this one."]}, "run_times": {"this_property": ["HSE06 single point with band energies (12 atoms, 3×3×3 k-mesh, bands at 6 k-points): 51 s on 32 vCPUs (Intel Xeon).", "r²SCAN+rVV10 single point with independent-particle optics, 2 runs (12 atoms, 45 k-points): 2.0 min (1 k-point for the optics, 36 empty bands) and 23 min (81 empty bands, k·p interpolation between the k-points) on 4 vCPUs (Intel Xeon).", "Together these used 2.1 vCPU-hours."]}}